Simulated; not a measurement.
{"formula": "Sc4TiAu5", "space_group": "P4/mmm", "property": "relaxed structure and formation energy", "method": {"name": "r²SCAN", "program": "our DFT code", "known_error": "On alloys and other crystals with few anions or none in our tests, it missed measured formation enthalpies by 0.05 eV per atom and volumes by 1.5% on average. Its competing phases and elements may have used any of our builds. Put on one zero, their energies agreed within 0.13 meV per atom in nine of ten, but about one magnetic run in fifty ended in another state."}, "notes": ["A learned potential took the relaxation's first steps, and DFT finished it. No distortion of lower symmetry was looked for, except any that an order of spins or orbitals brings, so the crystal may be unstable against one.", "The values with spin–orbit coupling rest on a further run, with no atom moved and the spins started along c. All the others leave it out. In our tests on six compounds, our DFT code and VASP differed by 0.01 eV per atom on average in the coupling's effect on the formation energy.", "The hull is built from a list of measured and predicted phases of these elements, in the same method. Most of those were relaxed by a learned potential and then loosely by DFT, which in a few left the potential's cell as it was.", "In our tests the cohesive energies of 22 transition metals missed by 0.4 eV per atom on average, and a compound carries its elements' errors in proportion.", "The states at the Fermi level are averaged over about 0.1 eV.", "A label such as Sc1 counts that element's sites, in the structure's order.", "The formation energy is relative to hcp Sc (ferromagnetic in r²SCAN, unlike the real metal; the moments lower that metal by about 40 meV per Sc atom), ω-Ti (lower in r²SCAN than its usual form) and fcc Au.", "Our list of phases has no other structure of this formula, so none was compared.", "r²SCAN can give a metal moments that are too large, or that the real one lacks, and can choose the wrong order."], "caution": "Some of these results are doubtful; see the notes after them.", "structure": {"cell": {"a": 3.379, "c": 16.598}, "sites": [["Sc", "2g", 0, 0, 0.1932], ["Sc", "2g", 0, 0, 0.3979], ["Ti", "1a", 0, 0, 0], ["Au", "1d", 0.5, 0.5, 0.5], ["Au", "2h", 0.5, 0.5, 0.0946], ["Au", "2h", 0.5, 0.5, 0.2964]], "relaxed_in": "r²SCAN", "before_relaxation": {"source": "a calculated one from the Alexandria database", "space_group": "P4/mmm", "cell": {"a": 3.394, "c": 16.746}, "sites": [["Sc", "2g", 0, 0, 0.1937], ["Sc", "2g", 0, 0, 0.3977], ["Ti", "1a", 0, 0, 0], ["Au", "1d", 0.5, 0.5, 0.5], ["Au", "2h", 0.5, 0.5, 0.0933], ["Au", "2h", 0.5, 0.5, 0.2967]]}}, "values": {"formation_energy_eV_per_atom": -0.757, "energy_above_hull_meV_per_atom": 42, "cohesive_energy_eV_per_atom": 4.55, "band_gap_eV": 0.0, "states_at_fermi_level_per_eV_per_atom": 0.61, "unenhanced_sommerfeld_coefficient_mJ_per_K2_per_mol_of_atoms": 1.44, "density_g_per_cm3": 10.62, "volume_Å3_per_atom": 18.95, "magnetic_order": "ferromagnetic", "kind_of_order_is_decided_in_this_method": false, "net_moment_μB_per_formula_unit": 1.53, "formation_energy_with_spin_orbit_eV_per_atom": -0.789, "band_gap_with_spin_orbit_eV": 0.0, "states_at_fermi_level_with_spin_orbit_per_eV_per_atom": 0.64, "dimensions_of_bonding": 3, "is_polar": false, "nearest_neighbours_Å": {"Ti–Au": 2.86, "Sc–Au": 2.9}, "neighbours": {"Sc1": "8 Au (4 at 2.90 and 4 at 2.94 Å), 1 Ti at 3.21 Å and 5 Sc (4 at 3.38 and 1 at 3.40 Å)", "Sc2": "8 Au (4 at 2.92 and 4 at 2.93 Å) and 6 Sc (4 at 3.38, 1 at 3.39 and 1 at 3.40 Å)", "Ti": "8 Au at 2.86 Å, 2 Sc at 3.21 Å and 4 Ti at 3.38 Å", "Au1": "8 Sc at 2.93 Å and 6 Au at 3.38 Å", "Au2": "4 Ti at 2.86 Å, 4 Sc at 2.90 Å and 6 Au (1 at 3.14, 1 at 3.35 and 4 at 3.38 Å)", "Au3": "8 Sc (4 at 2.92 and 4 at 2.94 Å) and 6 Au (1 at 3.35 and 5 at 3.38 Å)"}, "lowest_mixture_of_other_formulas": [{"formula": "ScAu", "space_group": "Cmcm", "share_of_atoms": 0.667, "formation_energy_eV_per_atom": -0.86, "structure_is_by_analogy": true}, {"formula": "ScAu2", "space_group": "I4/mmm", "share_of_atoms": 0.2, "formation_energy_eV_per_atom": -0.874, "structure_is_from": "the Materials Project"}, {"formula": "Ti3Au", "space_group": "Pm-3n", "share_of_atoms": 0.133, "formation_energy_eV_per_atom": -0.387, "structure_is_from": "the Materials Project"}], "energy_above_that_mixture_meV_per_atom": 42}, "notes_on_the_results": {"notes": ["The ScAu in the mixture lies 5 meV per atom below a measured form, which is in space group Pm-3m (COD 1510291).", "The magnetic order is undecided, since the lowest states are too close to rank with confidence."]}, "run_times": {"relaxation_and_ground_state": ["The learned potential PET-MAD, first guess at the structure, which DFT may not use (10 atoms): 9 s on 4 vCPUs (Intel Xeon).", "Our DFT code, r²SCAN single point, 3 runs (10 atoms): from 11 s (50 k-points, spin-polarised) to 18 s (256 k-points, spin-polarised, light settings) on 4 vCPUs (AMD EPYC), summing to 40 s.", "Our DFT code, r²SCAN single point, 9 runs (spin-polarised): from 14 s (20 atoms, 128 k-points, light settings) to 71 s (40 atoms, 64 k-points, light settings) on 16 vCPUs (AMD EPYC), summing to 4.3 min.", "Our DFT code, r²SCAN relaxation (10 atoms, 256 k-points, spin-polarised, 5 steps): 18 s on 16 vCPUs (AMD EPYC).", "Our DFT code, r²SCAN single point with band energies (10 atoms, 484 k-points, bands at 141 k-points, spin-polarised): 19 s on 16 vCPUs (AMD EPYC).", "Our DFT code, r²SCAN single point with density of states (10 atoms, 98 k-points, 784-point k-mesh for the density of states, spin-polarised): 13 s on 16 vCPUs (AMD EPYC).", "Our DFT code, r²SCAN+SOC single point with density of states (10 atoms, 98 k-points, 784-point k-mesh for the density of states): 30 s on 16 vCPUs (AMD EPYC).", "Together these used 94 vCPU-minutes."]}}